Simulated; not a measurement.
{"formula": "Na3Ag3HgCl8", "space_group": "R-3m", "property": "effective masses", "method": {"name": "r²SCAN without spin–orbit coupling or phonons, as the bare bands' conductivity masses, averaged over each edge's carriers at 300 K", "program": "The DFT code and BoltzTraP2 26.3.1", "known_error": "We have no test on bands as narrow as its holes', whose masses depend strongly on the functional, and whose real carriers often hop as small polarons, while in our tests the electrons' masses of 12 semiconductors were 8% off HSE06's."}, "notes": ["A carrier's mass is the harmonic mean over directions.", "The distance to the next band is the least at one k-point, among the states within 0.1 eV of the edge.", "Spin–orbit coupling on its heavy atoms can change the masses markedly.", "The remaining notes are on the crystal's structure and ground state.", "r²SCAN puts Cu's and Ag's filled d levels too high, so such a compound's gap is typically 1 to 2 eV too narrow, and can close."], "structure": {"cell": {"a": 7.943, "c": 19.138}, "sites": [["Na", "9d", 0.5, 0, 0.5], ["Ag", "9e", 0.5, 0, 0], ["Hg", "3b", 0, 0, 0.5], ["Cl", "6c", 0, 0, 0.2498], ["Cl", "18h", 0.1595, 0.8405, 0.5816]], "relaxed_in": "r²SCAN", "starting_structure": "a calculated one from the Alexandria database"}, "values": {"electron_mass_mₑ": 0.6, "electron_masses_by_direction_mₑ": {"in the ab plane": 0.59, "along c": 0.62}, "electron_density_of_states_mass_mₑ": 0.58, "effective_density_of_conduction_states_at_300_K_per_cm3": 1.1e+19, "conduction_bottom_at": "Γ", "distance_to_the_next_conduction_band_eV": 1.37, "hole_mass_mₑ": 4.0, "hole_masses_by_direction_mₑ": {"in the ab plane": 5.3, "along c": 2.6}, "hole_density_of_states_mass_mₑ": 10, "effective_density_of_valence_states_at_300_K_per_cm3": 8.1e+20, "valence_top_at": "Γ", "distance_to_the_next_valence_band_eV": 0.0}, "ground_state": {"method": "r²SCAN", "program": "dft", "energy_above_hull_meV_per_atom": 11, "magnetic_order": "none"}, "notes_on_the_results": {"notes": ["Three bands meet at the valence top, to within 5 meV.", "The remaining notes are on the crystal's structure and ground state.", "The crystal's relaxation began in space group C2/m with 15 atoms in the primitive cell, and ended within 0.03 Å of the higher symmetry of space group R-3m."]}, "run_times": {"this_property": ["r²SCAN single point with band energies (15 atoms, 3×3×3 k-mesh, bands at 28 k-points): 18 s on 4 vCPUs (Intel Xeon).", "r²SCAN single point with band energies, 4 runs (15 atoms, 3×3×3 k-mesh): from 10 s (bands at 320 k-points) to 26 s (bands at 166 k-points) on 16 vCPUs, summing to 71 s.", "BoltzTraP2, band interpolation and Boltzmann transport (15 atoms, 7 bands, 275 irreducible k-points): 5 s on 4 vCPUs (Intel Xeon).", "Together these used 20 vCPU-minutes."]}}